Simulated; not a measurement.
{"formula": "Cs3CaIn3I8", "space_group": "R-3m", "property": "electric field gradients and quadrupole couplings", "method": {"name": "r²SCAN+rVV10", "program": "dft", "known_error": "In our tests on 74 crystals, 83 quadrupole couplings of various elements lay typically 10% from the measured ones, and within 25% four times in five, though small ones can be far off."}, "notes": ["The gradients are for atoms at rest. Vzz is the tensor's principal value of largest size. A coupling is the size of eQVzz/h, for the isotope's tabulated quadrupole moment Q (Stone, IAEA, INDC(NDS)-0833, 2021). A site's number counts its element's sites in the structure's order.", "Spin–orbit coupling is left out, which can move the gradients at and beside In and I. In our tests it moved some heavy elements' by next to nothing, and Bi's in Bi₂Se₃ by over half.", "The remaining notes are on the crystal's structure and ground state.", "The gap of a halide in r²SCAN+rVV10 is typically 25 to 35% too narrow, by our tests."], "structure": {"cell": {"a": 9.923, "c": 26.451}, "sites": [["Cs", "9d", 0.5, 0, 0.5], ["Ca", "3a", 0, 0, 0], ["In", "9e", 0.5, 0, 0], ["I", "6c", 0, 0, 0.2593], ["I", "18h", 0.1519, 0.8481, 0.0674]], "relaxed_in": "r²SCAN+rVV10", "starting_structure": "a calculated one from the Alexandria database"}, "values": {"sites": {"Cs": {"Vzz_1e21_V_per_m2": -5.75, "asymmetry": 0.2, "isotope": "133Cs", "quadrupole_coupling_size_MHz": 0.477, "highest_NQR_line_MHz": 0.102}, "Ca": {"Vzz_1e21_V_per_m2": 0.25, "asymmetry": 0.0, "isotope": "43Ca", "quadrupole_coupling_size_MHz": 0.248, "highest_NQR_line_MHz": 0.053}, "In": {"Vzz_1e21_V_per_m2": 1.5, "asymmetry": 0.35, "isotope": "115In", "quadrupole_coupling_size_MHz": 27.9, "highest_NQR_line_MHz": 4.61}, "I1": {"Vzz_1e21_V_per_m2": 2.32, "asymmetry": 0.0, "Vzz_axis": "along c", "isotope": "127I", "quadrupole_coupling_size_MHz": 38.6, "highest_NQR_line_MHz": 11.6}, "I2": {"Vzz_1e21_V_per_m2": 2.8, "asymmetry": 0.31, "Vzz_axis": "at 39° to its shortest bond (to Ca)", "isotope": "127I", "quadrupole_coupling_size_MHz": 46.6, "highest_NQR_line_MHz": 13.7}}}, "ground_state": {"method": "r²SCAN+rVV10", "program": "dft", "energy_above_hull_meV_per_atom": 75, "magnetic_order": "none"}, "notes_on_the_results": {"notes": ["By Löwdin's projections, I1's p orbital along the axis of Vzz holds 1.75 electrons, and the two across it 1.77 each on average; I2's p orbital along the axis of Vzz holds 1.79 electrons, and the two across it 1.79 each on average. These counts move charge from anions to cations, so they compare only between sites with like neighbours, and to about 0.03 electron. In our tests an imbalance of under 0.2 electron followed the gradient poorly."]}, "run_times": {"this_property": ["r²SCAN+rVV10 single point with electric field gradients (15 atoms, 4×4×4 k-mesh): 72 s on 4 vCPUs (Intel Xeon).", "r²SCAN+rVV10 single point (15 atoms, 4×4×4 k-mesh): 84 s on 4 vCPUs (Intel Xeon).", "Together these used 10 vCPU-minutes."]}}